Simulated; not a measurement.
{"material": "amorphous Hf₅₈Al₃₇Y₅ oxide", "family": "amorphous high-κ oxides", "design": {"base": "Hf", "second": "Al", "second_percent": 37, "third": "Y", "third_percent": 5, "fourth": null, "fourth_percent": 0, "nitrogen": 0}, "nominal_atomic_percent": {"Al": 13.26, "Hf": 20.79, "O": 64.16, "Y": 1.79}, "method": "One cell of this glass, which learned potentials quenched from the melt and DFT then relaxed. One cell's values scatter about the glass's. Springs kept the hot anions from pairing. So fast a quench leaves more disorder than a real glass has, and the composition may really crystallise or unmix. VASP then calculated the cells in r²SCAN+rVV10 at one k-point, without spin. A cell counts as relaxed if no force is over 0.15 eV/Å. A learned potential proposes how the ions follow a strain or a field, and directions in which it slides are pinned. That can leave one cell's modulus a fifth too high. The moduli are Voigt's averages, an upper bound. Neighbours are counted within 1.32 times the cation's usual distance to its three nearest anions, and their means are over the cations. The mean bond length averages each kind of bond's median. The formation energy is from the elements' crystals and molecules, whose runs had their own cutoff and k-meshes, with no correction. The electrons' responses are plain r²SCAN's. The spectrum is of independent electrons on a finer mesh, with the empty bands raised by HSE06's shift. Tauc's line is fitted where α is 30,000 to 200,000 per cm, and no gap is given where it ends well below the cells' lowest transitions. The index is at 633 nm, from ε∞ in a finite field, with that spectrum's dispersion.", "check_against_measurements": {"summary": "Against measurements on dense films and bulk glasses of oxides and oxynitrides, this method's mean error, and its root-mean-square error in a change, were: density 1% low and 5% (45 cases); Young's modulus 18% low and 21% (29 cases); index 1% high and 3% (34 cases); dielectric constant κ 3% low and 37% (76 cases); Tauc gap 13% low and 23% (31 cases, and 1 with no value). Over amorphous materials of all sorts, they were 1% high and 2% for 50 bond lengths, and 1% high and 13% for 53 coordination numbers. No formation energy or thermal conductivity was compared.", "properties": {"density": {"bar": "met", "least_change_taken_as_resolved": "12%"}, "Young's modulus": {"bar": "missed, with an error in a change of 21% (23% among films), against a bar of 11% and 64% for predicting no change", "least_change_taken_as_resolved": "26%"}, "refractive index": {"bar": "missed, with an error in a change of 4.1% among films, against a bar of 3.5% and 19% for predicting no change", "least_change_taken_as_resolved": "7%"}, "dielectric constant κ": {"bar": "missed, with an error in a change of 37% (45% among films), against a bar of 15% and 90% for predicting no change", "least_change_taken_as_resolved": "57%"}, "Tauc gap": {"bar": "missed, with an error in a change of 23%, against a bar of 9% and 39% for predicting no change", "least_change_taken_as_resolved": "26%"}, "mean bond length": {"bar": "missed, with an error in a change of 2.7% among films, against a bar of 2% and 22% for predicting no change", "least_change_taken_as_resolved": "4%"}, "mean coordination number": {"bar": "missed, with an error in a change of 13% (15% among films), against a bar of 10% and 69% for predicting no change", "least_change_taken_as_resolved": "17%"}}}, "atoms_in_the_cell": {"Al": 13, "Hf": 21, "O": 63, "Y": 1}, "density_g_per_cm3": 7.573, "youngs_modulus_gpa": 145.282, "mean_coordination": 5.714, "mean_bond_length_angstrom": 2.028, "formation_energy_ev_per_atom": -3.571, "static_dielectric_constant": 15.354, "refractive_index": 1.972, "tauc_gap_ev": 5.775, "bulk_modulus_gpa": 128.652, "shear_modulus_gpa": 55.375, "electronic_dielectric_constant": 3.791, "hse06_gap_between_levels_at_gamma_ev": 5.459, "failures": [], "structure_from_the_learned_potential": {"cubic_cell_side_angstrom": 10.466, "positions_angstrom": {"Al": [[9.765, 0.946, 4.198], [6.321, 7.589, 7.873], [1.005, 2.037, 9.451], [3.235, 7.899, 6.616], [7.506, 9.75, 5.944], [9.395, 1.755, 1.404], [7.306, 6.959, 4.361], [3.689, 1.753, 9.72], [4.81, 9.764, 7.828], [9.798, 1.612, 6.988], [3.414, 2.712, 7.011], [4.668, 8.38, 1.193], [6.756, 9.675, 10.237]], "Hf": [[6.641, 2.467, 4.018], [6.657, 2.098, 0.582], [9.261, 4.804, 2.38], [5.233, 4.609, 9.468], [3.754, 0.256, 4.381], [1.78, 8.323, 9.142], [3.592, 7.52, 3.738], [9.499, 10.167, 9.071], [8.917, 4.091, 5.656], [6.685, 1.878, 7.702], [5.147, 4.965, 2.398], [1.888, 5.882, 1.442], [1.822, 5.013, 8.517], [1.988, 10.079, 1.363], [6.844, 9.86, 2.868], [9.579, 7.147, 6.866], [1.556, 5.331, 5.257], [0.08, 8.157, 3.843], [8.88, 4.325, 9.378], [1.954, 2.867, 2.643], [8.502, 7.49, 1.222]], "O": [[3.431, 6.438, 5.507], [6.481, 8.342, 1.233], [6.087, 0.126, 6.729], [5.423, 6.446, 3.865], [2.742, 4.346, 6.768], [8.711, 5.902, 8.229], [1.973, 3.54, 4.38], [2.572, 2.552, 8.563], [7.902, 1.02, 1.959], [3.445, 1.446, 5.855], [10.346, 6.811, 2.1], [1.864, 8.676, 2.721], [3.044, 9.286, 7.874], [4.77, 0.875, 8.674], [6.749, 8.705, 4.562], [5.902, 5.433, 0.608], [0.405, 3.763, 9.378], [8.017, 0.491, 4.489], [8.384, 8.857, 10.14], [5.149, 3.803, 4.273], [7.437, 5.568, 5.557], [8.874, 5.673, 0.428], [2.022, 6.244, 3.434], [4.8, 2.795, 0.042], [2.746, 0.969, 2.824], [10.142, 5.038, 4.274], [10.046, 2.226, 5.409], [0.66, 9.471, 10.449], [4.999, 8.125, 6.847], [8.386, 3.444, 3.707], [7.769, 8.269, 7.117], [4.576, 9.142, 2.819], [0.122, 5.123, 6.765], [3.872, 6.83, 1.692], [7.774, 6.22, 2.765], [7.496, 0.72, 9.427], [0.493, 0.99, 8.101], [3.281, 4.284, 1.989], [0.85, 7.357, 5.572], [5.84, 5.921, 8.074], [3.305, 4.982, 9.757], [3.274, 9.039, 0.24], [5.764, 8.786, 9.106], [5.056, 3.275, 7.514], [0.195, 9.986, 4.507], [8.94, 7.547, 4.958], [5.802, 0.23, 0.902], [8.772, 8.916, 2.617], [7.115, 2.833, 5.946], [8.87, 2.971, 7.661], [0.103, 1.615, 2.676], [2.233, 1.451, 0.266], [8.661, 0.273, 7.126], [10.454, 8.541, 8.116], [10.044, 1.274, 10.346], [5.571, 0.795, 3.784], [6.231, 3.241, 2.151], [2.272, 6.864, 7.768], [3.198, 8.974, 5.14], [0.715, 4.224, 1.707], [6.991, 3.354, 9.338], [8.647, 3.261, 0.921], [1.304, 6.567, 10.09]], "Y": [[5.246, 5.133, 5.975]]}}, "structure_relaxed_by_dft": {"cubic_cell_side_angstrom": 10.444, "positions_angstrom": {"Al": [[9.756, 0.953, 4.188], [6.316, 7.566, 7.858], [0.993, 2.037, 9.439], [3.217, 7.886, 6.597], [7.491, 9.732, 5.918], [9.369, 1.756, 1.407], [7.278, 6.945, 4.352], [3.675, 1.734, 9.703], [4.8, 9.741, 7.8], [9.787, 1.608, 6.972], [3.406, 2.709, 7.001], [4.659, 8.359, 1.181], [6.744, 9.646, 10.213]], "Hf": [[6.646, 2.462, 4.01], [6.634, 2.093, 0.576], [9.257, 4.802, 2.378], [5.196, 4.59, 9.45], [3.762, 0.251, 4.369], [1.764, 8.31, 9.12], [3.574, 7.502, 3.726], [9.47, 10.148, 9.052], [8.901, 4.089, 5.657], [6.677, 1.865, 7.681], [5.158, 4.958, 2.406], [1.918, 5.85, 1.413], [1.792, 5.006, 8.498], [1.983, 10.047, 1.364], [6.835, 9.837, 2.853], [9.56, 7.138, 6.846], [1.559, 5.317, 5.238], [0.072, 8.137, 3.825], [8.84, 4.31, 9.367], [1.964, 2.854, 2.624], [8.487, 7.466, 1.212]], "O": [[3.415, 6.424, 5.492], [6.469, 8.314, 1.233], [6.063, 0.125, 6.695], [5.419, 6.446, 3.867], [2.742, 4.345, 6.763], [8.683, 5.886, 8.203], [1.954, 3.521, 4.365], [2.562, 2.549, 8.554], [7.88, 1.027, 1.97], [3.454, 1.448, 5.841], [10.327, 6.794, 2.094], [1.863, 8.63, 2.708], [3.038, 9.271, 7.854], [4.771, 0.869, 8.662], [6.73, 8.694, 4.547], [5.902, 5.409, 0.598], [0.39, 3.753, 9.365], [8.009, 0.496, 4.479], [8.361, 8.829, 10.113], [5.152, 3.81, 4.265], [7.422, 5.565, 5.554], [8.869, 5.665, 0.423], [2.032, 6.203, 3.409], [4.779, 2.781, 0.047], [2.727, 0.952, 2.829], [10.117, 5.052, 4.275], [10.024, 2.231, 5.397], [0.645, 9.46, 10.433], [4.989, 8.095, 6.828], [8.385, 3.443, 3.698], [7.755, 8.266, 7.101], [4.555, 9.127, 2.8], [0.133, 5.113, 6.763], [3.875, 6.808, 1.681], [7.752, 6.203, 2.758], [7.483, 0.711, 9.408], [0.496, 0.982, 8.089], [3.3, 4.257, 1.989], [0.85, 7.342, 5.559], [5.821, 5.904, 8.071], [3.265, 4.979, 9.777], [3.265, 9.013, 0.23], [5.75, 8.762, 9.083], [5.042, 3.271, 7.506], [0.204, 9.969, 4.49], [8.912, 7.537, 4.945], [5.793, 0.216, 0.906], [8.769, 8.897, 2.607], [7.103, 2.836, 5.938], [8.858, 2.962, 7.651], [0.099, 1.623, 2.673], [2.219, 1.45, 0.278], [8.628, 0.289, 7.104], [10.427, 8.535, 8.09], [10.01, 1.282, 10.325], [5.568, 0.8, 3.76], [6.221, 3.231, 2.151], [2.27, 6.852, 7.752], [3.19, 8.954, 5.127], [0.722, 4.21, 1.701], [6.962, 3.334, 9.314], [8.616, 3.257, 0.917], [1.274, 6.554, 10.055]], "Y": [[5.228, 5.132, 5.977]]}}, "run_times": ["melt and quench on the learned potential PET-MAD-S 1.6 (with VASP's single points, to correct its pressure), 6 runs (98 to 103 atoms): 4,860 to 7,428 s each on 4 vCPUs (AMD EPYC, Intel Xeon).", "r²SCAN+rVV10 relaxation in VASP, 6 runs (98 to 103 atoms): 317 to 480 s each on 16 vCPUs (AMD EPYC, Intel Xeon).", "r²SCAN response to a field in VASP, 4 runs (98 to 103 atoms): 1,462 to 1,682 s each on 16 vCPUs (AMD EPYC).", "r²SCAN+rVV10 force constants in VASP, 4 runs (98 to 103 atoms): 432 to 1,629 s each on 16 vCPUs (AMD EPYC, Intel Xeon).", "r²SCAN+rVV10 elastic constants in VASP, 6 runs (98 to 103 atoms): 917 to 1,251 s each on 16 vCPUs (AMD EPYC, Intel Xeon).", "HSE06 levels in VASP, 4 runs (98 to 103 atoms): 212 to 367 s each on 16 vCPUs (AMD EPYC).", "r²SCAN optical spectrum in VASP, 4 runs (98 to 103 atoms): 689 to 774 s each on 16 vCPUs (AMD EPYC)."]}